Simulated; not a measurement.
{"formula": "CuC3N3H4Br", "space_group": "P-1", "property": "large polarons", "method": {"name": "r²SCAN+rVV10, by Fröhlich's model and Feynman's solution of it, from the band masses, the Born charges and the vibrations at Γ, with the response to a field in r²SCAN", "program": "dft", "known_error": "In our tests on six simple semiconductors and halides, the electrons' coupling lay within 20% of the value that follows from measurements in five (listed by Devreese, arXiv:cond-mat/0004497) and was half of it in CuCl (whose measured phonon we took from memory), and holes, edges of d or f bands and compounds of Pb, Bi or Po weren't tested."}, "notes": ["Spin–orbit coupling is left out. Where an edge is made of the levels of Br, other than s levels, it can change that carrier's mass severalfold, and the other values change with the mass.", "Masses are in electron masses, at the polar phonons' energy from each band edge, and α is the Fröhlich coupling. The model leaves out short-range forces, which can trap a carrier whatever its α.", "Here k is in the reciprocal vectors of the cell that is given.", "The remaining notes are on the crystal's structure and ground state.", "r²SCAN binds monovalent Cu in halides too weakly against divalent Cu and the metal, by 0.3 to 0.5 eV for each Cu atom in our tests against measurement. So it makes the real CuCl, CuBr and CuI unstable, and halides with less Cu too stable.", "r²SCAN+rVV10 puts Cu's and Ag's filled d levels too high, so such a compound's gap is typically 0.6 to 1.1 eV too narrow, and can close."], "caution": "Some of these results are doubtful; see the notes after them.", "values": {"electron_frohlich_coupling": 4.31, "electron_polaron_binding_meV": 92, "electron_polaron_mass_m_e": null, "hole_frohlich_coupling": 7.4, "hole_polaron_binding_meV": null, "hole_polaron_mass_m_e": null, "mean_longitudinal_polar_phonon_meV": 19}, "structure": {"cell": {"a": 6.063, "b": 6.665, "c": 7.411, "alpha": 83.05, "beta": 71.29, "gamma": 86.72}, "sites": [["Cu", "2i", 0.0165, 0.2598, 0.4766], ["C", "2i", 0.2836, 0.8064, 0.7632], ["C", "2i", 0.3447, 0.1275, 0.6948], ["C", "2i", 0.4446, 0.0528, 0.0899], ["N", "2i", 0.1667, 0.8753, 0.6461], ["N", "2i", 0.2047, 0.0816, 0.6033], ["N", "2i", 0.3982, 0.9595, 0.7964], ["H", "2i", 0.291, 0.6523, 0.8252], ["H", "2i", 0.282, 0.9807, 0.1777], ["H", "2i", 0.4135, 0.2749, 0.6895], ["H", "2i", 0.4101, 0.2125, 0.0547], ["Br", "2i", 0.2244, 0.5438, 0.2511]], "relaxed_in": "r²SCAN+rVV10", "starting_structure": "a measured one from the Crystallography Open Database"}, "ground_state": {"method": "r²SCAN+rVV10", "program": "dft", "energy_above_hull_meV_per_atom": 232, "magnetic_order": "none"}, "notes_on_the_results": {"notes": ["ε∞ is 3.28 and ε₀ is 4.40, and 1/ε∞ − 1/ε₀, as a mean over directions, is 0.0789. The longitudinal polar modes that screen most lie between 8 and 31 meV. One mean stands for them only roughly.", "Electrons, at the zone-boundary point k = (0.5, 0, 0.5): the conductivity mass is 2.8, and α uses ⟨√m⟩² = 3.7. Summed over the polar modes, α is 4.31, and with a mean phonon of 20 meV the length √(ħ/2mω) is 7.2 Å. The polaron is bound by 92.0 meV, and its mass is 20. With the band's anisotropy, the coupling is taken to add to the polaron's mass as α = 6.08 would in a round band. By direction and band, the masses run from about 1.1 to 13 or more, so one mass stands for them only roughly. The polaron's mass counts as no value, since at so strong a coupling it rises steeply with any error in α, and the carrier may trap itself. Another valley at a point near k = (0.03, 0.44, −0.33), 0.06 eV further from the gap, is left out.", "Holes, at the zone-boundary point k = (0.5, 0.5, 0.5): the conductivity mass is 8.3, and α uses ⟨√m⟩² = 10. Summed over the polar modes, α is 7.40, and with a mean phonon of 18 meV the length √(ħ/2mω) is 4.5 Å. The polaron is bound by 159 meV, and its mass is 740. With the band's anisotropy, the coupling is taken to add to the polaron's mass as α = 9.59 would in a round band. By direction and band, the masses run from about 4.5 to 36 or more, so one mass stands for them only roughly. The polaron's binding and mass count as no value, since so strongly coupled a carrier may well trap itself and hop, which a large polaron's model doesn't describe."]}, "run_times": {"this_property": ["r²SCAN+rVV10 finite-difference Γ-point phonons with their ground state (24 atoms, 60 k-points): 9.2 min on 16 vCPUs (Intel Xeon).", "r²SCAN DFPT permittivity and Born charges with their ground state (24 atoms, 60 k-points, further k-points of its own for the field's response): 38 s on 16 vCPUs (Intel Xeon).", "r²SCAN+rVV10 single point with band energies, 5 runs (24 atoms, 36 k-points): from 6 s (bands at 8 k-points) to 15 s (bands at 189 k-points) on 16 vCPUs, summing to 55 s.", "Together these used 2.9 vCPU-hours."]}}